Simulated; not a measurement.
{"formula": "C8H11N5", "space_group": "P-1", "property": "band gap", "method": {"name": "HSE06, without phonons or spin–orbit coupling, but for the values that name the coupling", "program": "dft", "known_error": "In our tests on crystals of molecules or rare-gas atoms, HSE06's gap was 2 to 4.6 eV narrower than our G₀W₀'s and 3.8 narrower than one measured band gap, though 0.3 above one edge of absorption."}, "notes": ["HSE06's band edges were sought on its k-mesh, at points where the ground state's bands lie at or near their edges, and where its own levels pointed to a narrower gap. So a place that symmetry doesn't fix is usually taken from those bands, and is only rough.", "Coordinates of k are in the reciprocal axes of the conventional cell.", "The remaining notes are on the crystal's structure and ground state.", "r²SCAN makes azides too stable beside N₂. So an azide can seem stable though the real one would release energy by giving off N₂."], "structure": {"cell": {"a": 6.808, "b": 8.195, "c": 8.423, "alpha": 69.37, "beta": 88.05, "gamma": 80.8}, "sites": [["C", "2i", 0.1161, 0.1871, 0.5108], ["C", "2i", 0.1226, 0.3594, 0.3845], ["C", "2i", 0.1278, 0.5049, 0.2822], ["C", "2i", 0.1382, 0.6796, 0.1618], ["C", "2i", 0.2549, 0.5331, 0.9528], ["C", "2i", 0.2841, 0.8155, 0.8757], ["C", "2i", 0.3485, 0.759, 0.7461], ["C", "2i", 0.377, 0.4692, 0.6984], ["H", "2i", 0.035, 0.8267, 0.4431], ["H", "2i", -0.0094, 0.7601, 0.1282], ["H", "2i", 0.167, 0.084, 0.4575], ["H", "2i", 0.2171, 0.1642, 0.6174], ["H", "2i", 0.2302, 0.7478, 0.2139], ["H", "2i", 0.2289, 0.3999, 0.0251], ["H", "2i", 0.2618, 0.5005, 0.6008], ["H", "2i", 0.2787, 0.9406, 0.8931], ["H", "2i", 0.3854, 0.3323, 0.7824], ["H", "2i", 0.4059, 0.8268, 0.6235], ["H", "2i", 0.5196, 0.4912, 0.6397], ["N", "2i", 0.227, 0.6729, 1.0021], ["N", "2i", 0.2565, 0.1237, 0.0629], ["N", "2i", 0.3233, 0.0176, 0.1921], ["N", "2i", 0.3294, 0.5834, 0.7976], ["N", "2i", 0.3901, 0.91, 0.3205]], "relaxed_in": "r²SCAN+rVV10", "starting_structure": "a measured one from the Crystallography Open Database"}, "values": {"band_gap_eV": 4.34, "gap_type": "indirect, but nearly direct", "valence_top_at": "near k = (0.08, 0.31, −0.35)", "conduction_bottom_at": "near k = (−0.15, 0.1, 0.18)", "least_direct_gap_eV": 4.36, "least_direct_gap_at": "near k = (0.07, 0.31, −0.37)", "band_gap_with_spin_orbit_eV": 4.34}, "ground_state": {"method": "r²SCAN+rVV10", "program": "dft", "energy_above_hull_meV_per_atom": 334, "band_gap_eV": 3.39, "magnetic_order": "none"}, "notes_on_the_results": {"notes": ["Spin–orbit coupling doesn't change the gap in r²SCAN on this structure, and so is taken not to change HSE06's.", "The remaining notes are on the crystal's structure and ground state.", "Its volume ends 6% smaller than in the measured structure from which it began. The calculation leaves out thermal and zero-point expansion."]}, "run_times": {"this_property": ["HSE06 single point with band energies (48 atoms, 12 k-points, bands at 7 k-points): 22 s on 16 vCPUs (AMD EPYC).", "r²SCAN single point, 2 runs (48 atoms): 6 s (24 k-points) and 13 s (96 k-points) on 16 vCPUs (AMD EPYC).", "r²SCAN single point with band energies, 2 runs (48 atoms, 24 k-points): 13 s (bands at 47 k-points) and 17 s (bands at 108 k-points) on 16 vCPUs (AMD EPYC).", "r²SCAN+SOC single point with band energies (48 atoms, 24 k-points, with a search for the band edges over many further k-points): 24 s on 16 vCPUs (AMD EPYC).", "Together these used 25 vCPU-minutes.", "Of these, the runs added for a study of the band edges with spin–orbit coupling (methods run: r²SCAN, r²SCAN+SOC) used 19 vCPU-minutes.", "A calculation may also rest on runs that weren't added for it."]}}